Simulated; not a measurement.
{"formula": "KVCl2F", "space_group": "P4/mmm", "property": "magnetic ground state among collinear orders", "method": {"name": "r²SCAN+U (U = 1 eV on V)", "program": "dft", "known_error": "On oxides and halides with a U in our tests, it told rightly whether a magnet has a net moment or is an antiferromagnet in 158 of 184, missed measured ordered moments by 0.3 μB on average, and gave an order to 10 of 11 that really have none. Its competing phases and elements may have used any of our builds. Put on one zero, their energies agreed within 0.13 meV per atom in nine of ten, but about one magnetic run in fifty ended in another state."}, "notes": ["The moments are spins alone, and a site's is that within a sphere whose radius is about 0.4 of its atom's shortest bond.", "In our tests on five chlorides and bromides, the gap in r²SCAN with a U was up to 1.5 eV too narrow. We have tested no fluoride, whose gap may be several eV too narrow."], "caution": "Some of these results are doubtful; see the notes after them.", "values": {"magnetic_order": "antiferromagnetic", "kind_of_order_is_decided_in_this_method": true, "net_moment_μB_per_formula_unit": 0.0, "site_moments_μB": {"V": [2.21, -2.21]}, "list_of_orders": [{"order": "the ground state's order (spins opposed in all of the V–V pairs at 4.09 Å and all at 5.06 Å)", "energy_meV_per_magnetic_atom": -40}, {"order": "spins opposed in all of the V–V pairs at 4.09 Å and half at 5.06 Å", "energy_meV_per_magnetic_atom": -28}, {"order": "spins opposed in none of the V–V pairs at 4.09 Å and all at 5.06 Å", "energy_meV_per_magnetic_atom": -25}, {"order": "spins opposed in all of the V–V pairs at 4.09 Å and none at 5.06 Å", "energy_meV_per_magnetic_atom": -15.0}, {"order": "parallel spins", "energy_meV_per_magnetic_atom": 0}]}, "structure": {"cell": {"a": 5.056, "c": 4.089}, "sites": [["K", "1a", 0, 0, 0], ["V", "1d", 0.5, 0.5, 0.5], ["Cl", "2e", 0, 0.5, 0.5], ["F", "1c", 0.5, 0.5, 0]], "relaxed_in": "r²SCAN+U (U = 1 eV on V)", "starting_structure": "a calculated one from the Alexandria database"}, "ground_state": {"method": "r²SCAN+U", "program": "dft", "energy_above_hull_meV_per_atom": 40}, "notes_on_the_results": {"notes": ["By their coarse meshes of k-points, the list's energies can be several meV off.", "Spins are opposed in all of the V–V pairs at 4.09 Å and in all at 5.06 Å. The spins form alternating (111) layers, 2.7 Å apart. The pairs that Cl or F bridges at over 140° are V–F–V at 4.09 Å (180°), all opposed; and V–Cl–V at 5.06 Å (180°), all opposed.", "This is the lowest state found from seven collinear starts. The list's distances and energies, per V, are from rougher runs with fewer k-points, on the structure relaxed from parallel spins. With the full k-points, and relaxed only where that promised a gain, this state lies 40 meV per V below parallel spins. Relaxing this order promised next to no gain, so its structure is the one to which the parallel start relaxed. The list leaves out further states, from −12.8 up."]}}